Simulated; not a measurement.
{"formula": "La3Au3Sb4", "space_group": "I-43d", "property": "large polarons", "method": {"name": "r²SCAN+rVV10, by Fröhlich's model and Feynman's solution of it, from the band masses, the Born charges and the vibrations at Γ, with the response to a field in r²SCAN", "program": "dft", "known_error": "In our tests on six simple semiconductors and halides, the electrons' coupling lay within 20% of the value that follows from measurements in five (listed by Devreese, arXiv:cond-mat/0004497) and was half of it in CuCl (whose measured phonon we took from memory), and holes, edges of d or f bands and compounds of Pb, Bi or Po weren't tested."}, "notes": ["Spin–orbit coupling is left out. Where an edge is made of the levels of Au or Sb, other than s levels, it can change that carrier's mass severalfold, and the other values change with the mass.", "Masses are in electron masses, at the polar phonons' energy from each band edge, and α is the Fröhlich coupling. The model leaves out short-range forces, which can trap a carrier whatever its α.", "Here k is in the reciprocal vectors of the cell that is given.", "The remaining notes are on the crystal's structure and ground state.", "Without spin–orbit coupling, a narrow gap in r²SCAN+rVV10 of a compound of Sb, Te, Hg or Tl can be too wide as well as too narrow.", "With spin–orbit coupling a gap in r²SCAN+rVV10 is usually too narrow, so it needn't be nearer the real one than the gap without."], "caution": "Some of these results are doubtful; see the notes after them.", "structure": {"cell": {"a": 10.158}, "sites": [["La", "12a", 0.375, 0, 0.25], ["Au", "12b", 0.875, 0, 0.25], ["Sb", "16c", 0.0846, 0.0846, 0.0846]], "relaxed_in": "r²SCAN+rVV10", "starting_structure": "a calculated one from the Materials Project"}, "values": {"electron_frohlich_coupling": 0.15, "electron_polaron_binding_meV": 2.1, "electron_polaron_mass_m_e": 0.32, "hole_frohlich_coupling": 0.263, "hole_polaron_binding_meV": 3.7, "hole_polaron_mass_m_e": 1.2, "mean_longitudinal_polar_phonon_meV": 14}, "ground_state": {"method": "r²SCAN+rVV10", "program": "dft", "energy_above_hull_meV_per_atom": 0, "magnetic_order": "none"}, "notes_on_the_results": {"notes": ["ε∞ is 22.52 and ε₀ is 27.9, and 1/ε∞ − 1/ε₀, as a mean over directions, is 0.00856. The longitudinal polar modes that screen most lie between 7 and 19 meV.", "Electrons, at Γ: the conductivity mass is 0.31, and α uses ⟨√m⟩² = 0.31, over 2 bands. Summed over the polar modes, α is 0.15, and with a mean phonon of 14 meV the length √(ħ/2mω) is 29.7 Å. The polaron is bound by 2.1 meV, and its mass is 0.32. Another valley at a point near k = (0.58, 0, 0), 0.12 eV further from the gap, is left out.", "Holes, at a point near k = (0.34, 0, 0): the conductivity mass is 1.2, and α uses ⟨√m⟩² = 0.95, over 2 bands. Summed over the polar modes, α is 0.26, and with a mean phonon of 14 meV the length √(ħ/2mω) is 16.9 Å. The polaron is bound by 3.7 meV, and its mass is 1.2. By direction and band, the masses run from about 0.28 to 2.6 or more, so one mass stands for them only roughly.", "With so narrow a calculated gap, ε∞ and a light band's mass can be far off, and the polarons' values with them.", "The remaining notes are on the crystal's structure and ground state.", "The ground state's band edges weren't searched for again with spin–orbit coupling, so its gap with that may be too wide."]}, "run_times": {"this_property": ["r²SCAN+rVV10 finite-difference Γ-point phonons with their ground state (20 atoms, 4×4×4 k-mesh): 3.5 min on 16 vCPUs (AMD EPYC).", "r²SCAN DFPT permittivity and Born charges with their ground state (20 atoms, 4×4×4 k-mesh, further k-points of its own for the field's response): 2.8 min on 16 vCPUs (AMD EPYC).", "r²SCAN+rVV10 single point with band energies, 3 runs (20 atoms, 4×4×4 k-mesh): from 18 s (bands at 12 k-points) to 50 s (bands at 50 k-points) on 16 vCPUs (AMD EPYC), summing to 1.8 min.", "r²SCAN+rVV10 single point with band energies, 3 runs (20 atoms, 4×4×4 k-mesh): from 28 s (bands at 1 k-point) to 39 s (bands at 7 k-points) on 4 vCPUs (AMD EPYC), summing to 1.7 min.", "Together these used 2.3 vCPU-hours."]}}